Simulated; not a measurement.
{"formula": "RbBe2RhF8", "space_group": "R-3m", "property": "refractive index and optical absorption", "method": {"name": "r²SCAN by independent particles, moved to HSE06's gap, without excitons, local fields, phonons or spin–orbit coupling", "program": "dft", "known_error": "In our tests on 54 crystals with direct gaps over 1.2 eV, it missed the refractive index measured below the gap by 3% on average, while Abbe numbers were about a quarter too high, and absorption near the edge was often only half the measured."}, "notes": ["If this gap lies between the filled and the empty d levels of Rh, excitations within that shell can absorb light far below it.", "The onsets share the error of HSE06's gap. In our tests on 13 compounds of Ru, Rh or Os without moments, to which it gave under 2.3 eV, HSE06's gap was always wider than the measured one, by 0.35 eV on average.", "Coordinates of k are in the reciprocal axes of the conventional cell.", "The remaining notes are on the crystal's structure and ground state.", "In our tests on compounds of Rh, Ir, Pd, Pt or Au with oxygen or a halogen, the gap in r²SCAN was typically 30 to 50% narrower than HSE06's, which may itself be too wide."], "caution": "Some of these results are doubtful; see the notes after them.", "structure": {"cell": {"a": 5.208, "c": 23.278}, "sites": [["Rb", "3a", 0, 0, 0], ["Be", "6c", 0, 0, 0.2427], ["Rh", "3b", 0, 0, 0.5], ["F", "6c", 0, 0, 0.306], ["F", "18h", 0.1627, 0.8373, 0.2193]], "relaxed_in": "r²SCAN", "starting_structure": "a calculated one from the Alexandria database"}, "values": {"refractive_index_at_long_wavelengths": 1.44, "electronic_permittivity": 2.07, "refractive_index_at_589_nm": 1.45, "refractive_index_at_589_nm_by_polarisation": {"across c": 1.44, "along c": 1.46}, "birefringence_at_long_wavelengths": 0.021, "birefringence_at_589_nm": 0.022, "abbe_number": 54, "onset_of_direct_absorption_at_1_per_μm_eV": 4.69, "onset_above_band_gap_eV": 0.13, "onset_of_direct_absorption_at_10_per_μm_eV": 6.28, "direct_absorption_at_589_nm_per_μm": 0, "efficiency_of_an_ideal_solar_cell_0.5_μm_thick_by_direct_absorption_percent": 0.0}, "ground_state": {"method": "r²SCAN", "program": "dft", "energy_above_hull_meV_per_atom": 80, "magnetic_order": "none"}, "notes_on_the_results": {"notes": ["Every transition is moved up by 1.94 eV, which makes the least direct gap 4.55 eV, as in HSE06. That is also its band gap.", "The transition across r²SCAN's least direct gap, at the zone-boundary point k = (0.5, 0, 0.5), is forbidden or nearly so: its Kane energy 2|p|²/m is under 0.01 eV. No transition at that point up to 3.0 eV higher has a mean Kane energy of 1 eV.", "Some polarisation reaches 1 per μm at 4.67 eV, but from 4.97 to 6.23 eV none does, and only at 6.27 eV do they all. By axis, it is first reached at 4.67 eV across c and 6.27 eV along c. In between, the strongest absorption falls back to 0.00 per μm, at 5.18 eV.", "Up to 12 eV, the mean ε₂, smoothed by 0.1 eV, has 6 peaks, of which the lowest in energy and the most prominent are 0.14 at 4.8 eV, 1.9 at 6.4 eV, 1.7 at 7.5 eV and 4.3 at 10.3 eV.", "Spin–orbit coupling, which is left out, narrows the band gap by 0.08 eV, and may move the onsets by as much.", "A weaker band lies below the main absorption, and the onset at 1 per μm may be either's."]}, "run_times": {"this_property": ["HSE06 single point with band energies (12 atoms, 49 k-points, bands at 3 k-points): 66 s on 16 vCPUs (Intel Xeon).", "r²SCAN single point with independent-particle optics (12 atoms, 108 k-points, 87 bands, k·p interpolation between the k-points): 23 s on 4 vCPUs (Intel Xeon).", "r²SCAN single point with independent-particle optics (12 atoms, 108 k-points, 1 k-point for the optics, 25 empty bands): 8 s on 4 vCPUs (Intel Xeon).", "Together these used 20 vCPU-minutes."]}}